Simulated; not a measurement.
{"formula": "LaHf2CuP4", "space_group": "Cmcm", "property": "plasma frequency and Fermi velocity", "method": {"name": "r²SCAN", "program": "The DFT code and BoltzTraP2 26.3.1", "known_error": "In our tests on 28 metals, its plasma frequencies missed the measured ones by 13% in the median and were mostly too high, most of all in the magnets Fe and FeSn, at 1.7 and 2.6 times the measured."}, "notes": ["BoltzTraP2 interpolated the bands from 332 irreducible k-points. The sums over the Fermi surface are at 300 K, without spin–orbit coupling. The plasma frequency is Drude's, unscreened. All electrons are taken to have one mean free path λ, which isn't calculated. Correlations that make electrons heavier are left out."], "values": {"plasma_frequency_eV": 1.77, "rms_fermi_velocity_1e5_m_per_s": 4.04, "resistivity_times_mean_free_path_1e-16_ohm_m2": 66.9, "lowest_plasma_frequency_eV": 1.67, "highest_plasma_frequency_eV": 1.95, "resistivity_times_mean_free_path_along_best_axis_1e-16_ohm_m2": 52.8, "resistivity_times_mean_free_path_along_worst_axis_1e-16_ohm_m2": 77.5}, "structure": {"cell": {"a": 3.82, "b": 12.653, "c": 12.975}, "sites": [["La", "4c", 0, 0.1148, 0.25], ["Hf", "8f", 0, 0.3684, 0.061], ["Cu", "4c", 0, 0.8469, 0.25], ["P", "4a", 0, 0, 0], ["P", "4c", 0, 0.4437, 0.25], ["P", "8f", 0, 0.2669, 0.6136]], "relaxed_in": "r²SCAN", "starting_structure": "a calculated one from the Alexandria database"}, "ground_state": {"method": "r²SCAN", "program": "dft", "energy_above_hull_meV_per_atom": 0, "magnetic_order": "none"}, "notes_on_the_results": {"notes": ["The plasma frequency is 1.95 eV along a, 1.69 along b and 1.67 along c, with a root mean square of 1.77. On their own k-mesh, these sums have 0.14 states per eV and atom at the Fermi level.", "The resistivity times λ is 52.8 × 10⁻¹⁶ Ω m² along a, 76.9 along c and 77.5 along b, with a harmonic mean of 66.9."]}, "run_times": {"this_property": ["r²SCAN single point with band energies, 5 runs (16 atoms, 180 k-points): from 12 s (bands at 54 k-points) to 32 s (bands at 320 k-points) on 16 vCPUs, summing to 2.0 min.", "BoltzTraP2, band interpolation and Boltzmann transport, 3 runs (16 atoms): from 2 s (6 bands, 54 irreducible k-points) to 3 s (7 bands, 332 irreducible k-points) on 4 vCPUs (Intel Xeon), summing to 7 s.", "Together these used 33 vCPU-minutes."]}}